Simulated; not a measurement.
{"formula": "Nb2BSb", "space_group": "P6_3/mmc", "property": "plasma frequency and Fermi velocity", "method": {"name": "r²SCAN", "program": "The DFT code and BoltzTraP2 26.3.1", "known_error": "In our tests on 28 metals, its plasma frequencies missed the measured ones by 13% in the median and were mostly too high, most of all in the magnets Fe and FeSn, at 1.7 and 2.6 times the measured."}, "notes": ["BoltzTraP2 interpolated the bands from 300 irreducible k-points. The sums over the Fermi surface are at 300 K, without spin–orbit coupling. The plasma frequency is Drude's, unscreened. All electrons are taken to have one mean free path λ, which isn't calculated. Correlations that make electrons heavier are left out."], "values": {"plasma_frequency_eV": 3.46, "rms_fermi_velocity_1e5_m_per_s": 4.93, "resistivity_times_mean_free_path_1e-16_ohm_m2": 21.0, "lowest_plasma_frequency_eV": 2.73, "highest_plasma_frequency_eV": 4.6, "resistivity_times_mean_free_path_along_best_axis_1e-16_ohm_m2": 12.8, "resistivity_times_mean_free_path_along_worst_axis_1e-16_ohm_m2": 31.1}, "structure": {"cell": {"a": 3.439, "c": 12.894}, "sites": [["Nb", "4f", "1/3", "2/3", 0.5903], ["B", "2a", 0, 0, 0], ["Sb", "2c", "1/3", "2/3", 0.25]], "relaxed_in": "r²SCAN", "starting_structure": "a calculated one from the Open Quantum Materials Database"}, "ground_state": {"method": "r²SCAN", "program": "dft", "energy_above_hull_meV_per_atom": 75, "magnetic_order": "none"}, "notes_on_the_results": {"notes": ["The plasma frequency is 2.73 eV in the ab plane and 4.60 along c, with a root mean square of 3.46. On their own k-mesh, these sums have 0.31 states per eV and atom at the Fermi level.", "The resistivity times λ is 31.1 × 10⁻¹⁶ Ω m² in the ab plane and 12.8 along c, with a harmonic mean of 21.0."]}, "run_times": {"this_property": ["r²SCAN single point with band energies, 2 runs (8 atoms, 432 k-points): 10 s (bands at 72 k-points) and 15 s (bands at 120 k-points) on 4 vCPUs (AMD EPYC).", "r²SCAN single point with band energies, 3 runs (8 atoms, 432 k-points): from 8 s (bands at 300 k-points) to 11 s (bands at 320 k-points) on 16 vCPUs (AMD EPYC), summing to 28 s.", "BoltzTraP2, band interpolation and Boltzmann transport, 3 runs (8 atoms, 7 bands): from 4 s (300 irreducible k-points) to 5 s (120 irreducible k-points) on 4 vCPUs (AMD EPYC), summing to 14 s.", "Together these used 10 vCPU-minutes."]}}